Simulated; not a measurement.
{"formula": "Sc6In5Al", "space_group": "Cmmm", "property": "orbital make-up of the electronic states", "method": {"name": "r²SCAN, with Löwdin's projections of the states", "program": "our DFT code", "known_error": "In our tests on 61 crystals, our DFT code and VASP agreed within 0.05 eV on a centre and 1 point on a share nine times in ten, but another choice of orbitals often changes a share by 10 to 60% of itself, and typically moves a centre by 0.1 eV, or by 0.3 for an early metal's d and 0.7 for a metal's p."}, "notes": ["Our DFT code projects the states on free atoms' orbitals, made orthogonal by Löwdin's method, and our own script averages over energy, so counts and shares are approximate.", "A shell's centre is the mean energy of the middle 80% of its filled states, over all its element's atoms, and its marks are the means around their 10% and 90% points. Its count includes its share of the bonds, so a formally empty shell has one too.", "Energies are from the Fermi level, and states are counted down to −17 eV. A shell may have gaps between its marks, so its centre is a mean and needn't be a level. Weight in a distant band can pull a mark far out, and the centre too.", "Densities of states are of both spins, and are converged to about 5%, except beside narrow peaks and in dips. Those at the Fermi level are averaged over about 0.1 eV, so beside a steep edge they take in its tail.", "The rest of the states lies in shells that aren't named, such as most elements' outer s, or in no orbital, as between the atoms. Most metals' empty p shells aren't projected on, so their neighbours' counts and shares take in part of that weight.", "The d shell of Sc is wide enough to take in part of the neighbours' states, so its weight in the filled states and at the Fermi level can be too high.", "These states are calculated without spin–orbit coupling, which would split In 5p.", "The remaining notes are on the crystal's structure and ground state.", "r²SCAN can give a metal moments that are too large, or that the real one lacks, and can choose the wrong order."], "structure": {"cell": {"a": 4.475, "b": 13.449, "c": 8.684}, "sites": [["Sc", "4k", 0, 0, 0.2538], ["Sc", "8n", 0, 0.3344, 0.254], ["In", "2b", 0.5, 0, 0], ["In", "4i", 0, 0.167, 0], ["In", "4j", 0, 0.1624, 0.5], ["Al", "2c", 0.5, 0, 0.5]], "relaxed_in": "r²SCAN", "starting_structure": "a calculated one from the Alexandria database"}, "values": {"filled_shells": {"Sc 3d": {"electrons_per_atom": 1.9, "centre_eV": -1.45, "lower_mark_eV": -4.6, "upper_mark_eV": -0.3}, "In 5s": {"electrons_per_atom": 1.1, "centre_eV": -5.97, "lower_mark_eV": -8.1, "upper_mark_eV": -2.8}, "In 5p": {"electrons_per_atom": 2.5, "centre_eV": -2.56, "lower_mark_eV": -6.2, "upper_mark_eV": -0.8}, "Al 3p": {"electrons_per_atom": 2.4, "centre_eV": -2.47, "lower_mark_eV": -6.2, "upper_mark_eV": -0.8}}, "states_at_the_fermi_level_per_eV_per_atom": 0.55, "mean_states_per_eV_per_atom_in_ranges_from_the_fermi_level": {"−1.5 to 0 eV": 0.64, "−0.3 to 0 eV": 0.49, "0 to 0.3 eV": 0.55, "0 to 1.5 eV": 0.72}, "shares_at_the_fermi_level_percent": {"Sc 3d": 74, "In 5p": 15, "Al 3p": 3, "In 5s": 1, "the rest": 7}, "states_at_the_fermi_level_per_eV_per_atom_of_its_element": {"Sc 3d": 0.81, "In 5s": 0.019, "In 5p": 0.19, "Al 3p": 0.18}}, "ground_state": {"method": "r²SCAN", "program": "our DFT code", "energy_above_hull_meV_per_atom": 7, "magnetic_order": "antiferromagnetic"}, "notes_on_the_results": {"notes": ["Within 1.5 eV of the Fermi level the density of states, per eV and atom and averaged over about 0.1 eV, is highest (1.02) at +0.85 eV. Within 1.5 eV of the Fermi level it is lowest (0.46) at −0.20 eV."]}, "run_times": {"this_property": ["Our DFT code, r²SCAN single point with density of states (12 atoms, 324 k-points, 2,048-point k-mesh for the density of states, spin-polarised): 3.6 min on 16 vCPUs (AMD EPYC)."]}}